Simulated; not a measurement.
{"formula": "TiNi6Ga", "space_group": "P4/mmm", "property": "Bader charges", "method": {"name": "r²SCAN, with Bader's analysis of the density", "program": "our DFT code", "known_error": "In our tests on over 100 crystals, our DFT code's and VASP's mean charges of an element differed by 0.01 e in the median, and by about 0.3 e at most, in perchlorates, where our DFT code's match a calculation with all the electrons."}, "notes": ["Sites are numbered by element in the order of the structure's list, and are given only where an element's atoms differ by 0.05 e or more.", "A Bader charge is not an oxidation state: in a salt it's usually smaller, and in an alloy it also counts how the atoms share the space.", "Our own script averages the atoms' charges, and gives any maximum of the density on a bond between two like atoms of a non-metal or metalloid to those atoms.", "Electrons between the atoms, as in an electride, count as an atom's unless the density has a maximum there."], "caution": "The crystal's structure or ground state is in some doubt; see the notes after the results.", "structure": {"cell": {"a": 3.568, "c": 7.042}, "sites": [["Ti", "1a", 0, 0, 0], ["Ni", "1c", 0.5, 0.5, 0], ["Ni", "1d", 0.5, 0.5, 0.5], ["Ni", "4i", 0, 0.5, 0.2521], ["Ga", "1b", 0, 0, 0.5]], "relaxed_in": "r²SCAN", "starting_structure": "a calculated one from the Materials Project"}, "values": {"mean_charges_e": {"Ti": 1.46, "Ni": -0.32, "Ga": 0.45}, "charges_of_unlike_sites_e": {"Ni1": -0.45, "Ni2": -0.16, "Ni3": -0.32}, "mean_basin_volumes_Å3": {"Ti": 8.8, "Ni": 11.6, "Ga": 11.0}}, "ground_state": {"method": "r²SCAN", "program": "our DFT code", "energy_above_hull_meV_per_atom": 0, "magnetic_order": "ferromagnetic", "kind_of_order_is_decided_in_this_method": false}, "notes_on_the_results": {"notes": ["The remaining notes are on the crystal's structure and ground state.", "The magnetic order is undecided, since the lowest states are too close to rank with confidence. DFT often gives a metal weak moments that the real one lacks, so this one's may not be real."]}, "run_times": {"this_property": ["Our DFT code, r²SCAN single point with Bader charges (8 atoms, 968 k-points, spin-polarised): 82 s on 4 vCPUs (AMD EPYC)."]}}